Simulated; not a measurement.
{"formula": "La3Pd4Si2", "space_group": "C2/m", "property": "relaxed structure and formation energy", "method": {"name": "r²SCAN", "program": "dft", "known_error": "On alloys and other crystals with few anions or none in our tests, it missed measured formation enthalpies by 0.05 eV per atom and volumes by 1.5% on average. Its competing phases and elements may have used any of our builds. Put on one zero, their energies agreed within 0.13 meV per atom in nine of ten, but about one magnetic run in fifty ended in another state."}, "notes": ["A learned potential took the relaxation's first steps, and DFT finished it. No distortion of lower symmetry was looked for, except any that an order of spins or orbitals brings, so the crystal may be unstable against one.", "The hull is built from a list of measured and predicted phases of these elements, in the same method. Most of those were relaxed by a learned potential and then loosely by DFT, which in a few left the potential's cell as it was.", "In our tests the cohesive energies of 22 transition metals missed by 0.4 eV per atom on average, and a compound carries its elements' errors in proportion.", "The states at the Fermi level are averaged over about 0.1 eV.", "A label such as La1 counts that element's sites, in the structure's order.", "The formation energy is relative to double hcp La, fcc Pd (ferromagnetic in r²SCAN, unlike the real metal; the moments lower that metal by about 10 meV per Pd atom) and diamond Si."], "values": {"formation_energy_eV_per_atom": -0.915, "energy_above_hull_meV_per_atom": 39, "cohesive_energy_eV_per_atom": 5.09, "band_gap_eV": 0.0, "states_at_fermi_level_per_eV_per_atom": 0.66, "unenhanced_sommerfeld_coefficient_mJ_per_K2_per_mol_of_atoms": 1.55, "density_g_per_cm3": 7.36, "volume_Å3_per_atom": 22.53, "magnetic_order": "none", "dimensions_of_bonding": 3, "is_polar": false, "nearest_neighbours_Å": {"Pd–Si": 2.4, "La–Pd": 3.14}, "neighbours": {"La1": "8 Pd (6 at 3.17 and 2 at 3.43 Å) and 4 Si at 3.27 Å", "La2": "8 Pd at 3.14 to 3.41 Å and 4 Si (1 at 3.20, 1 at 3.22 and 2 at 3.28 Å)", "Pd1": "2 Si at 2.40 Å (128° apart), 1 Pd at 2.72 Å and 6 La at 3.17 to 3.32 Å", "Pd2": "1 Si at 2.42 Å, 2 Pd at 2.73 Å and 6 La at 3.14 to 3.43 Å", "Si": "3 Pd (2 at 2.40 and 1 at 2.42 Å) and 6 La at 3.20 to 3.28 Å"}, "lowest_mixture_of_other_formulas": [{"formula": "LaPdSi", "space_group": "P2_1/c", "share_of_atoms": 0.5, "formation_energy_eV_per_atom": -0.994, "structure_is_from": "the Materials Project"}, {"formula": "La3Pd5Si", "space_group": "Imma", "share_of_atoms": 0.5, "formation_energy_eV_per_atom": -0.915, "structure_is_from": "the Materials Project"}], "energy_above_that_mixture_meV_per_atom": 39}, "structure": {"cell": {"a": 11.228, "b": 4.308, "c": 8.634, "beta": 103.79}, "sites": [["La", "2a", 0, 0, 0], ["La", "4i", 0.3299, 0, 0.3303], ["Pd", "4i", 0.0578, 0, 0.3783], ["Pd", "4i", 0.2864, 0, 0.9253], ["Si", "4i", 0.3956, 0, 0.7144]], "relaxed_in": "r²SCAN", "before_relaxation": {"source": "a calculated one from the Alexandria database", "space_group": "C2/m", "cell": {"a": 11.255, "b": 4.308, "c": 8.699, "beta": 104.84}, "sites": [["La", "2a", 0, 0, 0], ["La", "4i", 0.3307, 0, 0.3302], ["Pd", "4i", 0.0588, 0, 0.3799], ["Pd", "4i", 0.287, 0, 0.9247], ["Si", "4i", 0.3952, 0, 0.7158]]}}, "notes_on_the_results": {"notes": ["Another structure of this formula, one from Alexandria in space group C2/m too, lies 2 meV per atom above the crystal, which counts as a tie, and its volume is about 2% smaller.", "No lower state came from starting with parallel spins."]}, "run_times": {"relaxation_and_ground_state": ["The learned potential PET-MAD, first guess at the structure, which DFT may not use (9 atoms): 10 s on 4 vCPUs (Intel Xeon).", "r²SCAN single point, 2 runs (9 atoms): 11 s (192 k-points, light settings) and 13 s (48 k-points, spin-polarised) on 4 vCPUs (AMD EPYC).", "r²SCAN single point, 3 runs (9 atoms): from 10 s to 12 s (both of those: 192 k-points, spin-polarised, light settings) on 16 vCPUs (AMD EPYC), summing to 32 s.", "r²SCAN relaxation, 2 runs (9 atoms): 19 s (480 k-points, 4 steps) and 27 s (200 k-points, 6 steps) on 16 vCPUs (Intel Xeon).", "r²SCAN single point with band energies (9 atoms, 240 k-points, bands at 347 k-points): 22 s on 16 vCPUs (AMD EPYC).", "Together these used 29 vCPU-minutes."]}}